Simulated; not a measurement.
{"formula": "C6H4IN3", "space_group": "P2_1/c", "property": "effective masses", "method": {"name": "r²SCAN+rVV10 without spin–orbit coupling or phonons, as the bare bands' conductivity masses, averaged over each edge's carriers at 300 K", "program": "The DFT code and BoltzTraP2 26.3.1"}, "notes": ["A carrier's mass is the harmonic mean over directions.", "The distance to the next band is the least at one k-point, among the states within 0.1 eV of the edge.", "Coordinates of k are in the reciprocal axes of the conventional cell.", "The remaining notes are on the crystal's structure and ground state.", "In a crystal of molecules, the gap in r²SCAN+rVV10 was typically 35 to 45% narrower than by G₀W₀ in our tests."], "caution": "Some of these results are doubtful; see the notes after them.", "values": {"electron_mass_mₑ": 2.3, "electron_masses_by_direction_mₑ": {"at 16° from a": 1.8, "along b": 2.0, "at 16° from the normal to the ab plane": 3.9}, "electron_density_of_states_mass_mₑ": 2.4, "effective_density_of_conduction_states_at_300_K_per_cm3": 9.3e+19, "conduction_bottom_at": "zone-boundary point k = (0.5, 0, 0)", "distance_to_the_next_conduction_band_eV": 0.03, "hole_mass_mₑ": 4.6, "hole_masses_by_direction_mₑ": {"at 7° from a": 2.2, "along b": 9.3, "at 7° from the normal to the ab plane": 11}, "hole_density_of_states_mass_mₑ": 7.1, "effective_density_of_valence_states_at_300_K_per_cm3": 4.7e+20, "valence_top_at": "near k = (0.02, 0, 0.34)", "distance_to_the_next_valence_band_eV": 0.0}, "structure": {"cell": {"a": 6.475, "b": 13.359, "c": 7.592, "beta": 92.64}, "sites": [["C", "4e", 0.0337, 0.1498, 0.1197], ["C", "4e", 0.0494, 0.651, 0.9436], ["C", "4e", 0.1394, 0.1766, 0.632], ["C", "4e", 0.139, 0.0623, 0.1675], ["C", "4e", 0.1609, 0.6766, 0.4545], ["C", "4e", 0.1999, 0.7244, 0.9888], ["H", "4e", 0.0843, 0.573, 0.9683], ["H", "4e", 0.0857, 0.514, 0.6603], ["H", "4e", 0.2764, 0.6195, 0.4824], ["H", "4e", 0.3469, 0.7018, 0.05], ["N", "4e", 0.1787, 0.2239, 0.1589], ["N", "4e", 0.3303, 0.0865, 0.2273], ["N", "4e", 0.3589, 0.1838, 0.2248], ["I", "4e", 0.3663, 0.0709, 0.7032]], "relaxed_in": "r²SCAN+rVV10", "starting_structure": "a measured one from the Crystallography Open Database"}, "ground_state": {"method": "r²SCAN+rVV10", "program": "dft", "energy_above_hull_meV_per_atom": 394, "magnetic_order": "none"}, "notes_on_the_results": {"on_the_method": {"known_error": "We have no test on crystals of molecules or on bands as narrow as its holes', whose masses depend strongly on the functional, and whose real carriers often hop as small polarons."}}, "run_times": {"this_property": ["r²SCAN+rVV10 single point with band energies, 7 runs (56 atoms, 18 k-points): from 12 s (bands at 32 k-points) to 55 s (bands at 320 k-points) on 16 vCPUs, summing to 3.8 min.", "BoltzTraP2, band interpolation and Boltzmann transport (56 atoms, 8 bands, 528 irreducible k-points): 13 s on 4 vCPUs (AMD EPYC).", "Together these used 62 vCPU-minutes."]}}